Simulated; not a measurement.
{"step": "CH3N(CH2)CHC(CH2)O* → CH3N(CH)CHC(CH2)O* + H*", "face": "NiSi(010)", "about": "Part of a network of reactions for the thermal atomic layer deposition of NiSi on itself. The slab was cut from the crystal at rev-vdW-DF2's lattice (a = 5.156, b = 3.364, c = 5.600 Å), and is 6.7 Å thick, with its lowest 40% of atoms held and Ni and Si outermost. In rev-vdW-DF2 its surface energy is 16% above that of the lowest face that was tried, (111), at chemical potentials midway between those of the film's equilibria with its two neighbouring solids. In rev-vdW-DF2's tests of this slab with Cl, CO and an adatom, a finer k-mesh than the energies' moved an energy of adsorption by up to 0.01 eV (0.9%), a wider cell (where the site was the same) by 0.05 eV (3.9%), and more held layers by 0.03 eV (2.3%), where the percentages are of those energies' mean size. Large adsorbates in the wide cell also shift the top atoms sideways, by up to 0.5 Å, which those tests don't cover. ", "method": "Plane-wave PAW DFT in our DFT code. rev-vdW-DF2 made the structures and vibrations, from starts that learned potentials proposed, and r²SCAN+rVV10, optB88-vdW and RPBE are single points on those structures. optB88-vdW is close kin to rev-vdW-DF2, so their agreement shows little, and RPBE has no dispersion, so it binds large fragments too weakly. A star marks what is adsorbed. Each fragment is alone in its cell on a clean face, where a film that grows is crowded and rough. Energies are electronic, with no zero-point energy unless they say so. The slab is Ni40Si40, with its lowest 32 atoms held, in a cell of 1.16 nm² by 25 Å, with a dipole correction. Its k-mesh is 2×2 shifted for structures and 3×3 shifted for energies, which are extrapolated from a Gaussian smearing of 0.2 eV. Each energy had a search for lower electronic states. rev-vdW-DF2's also tested for a magnet, and the other methods have spin only where it found one. Wavenumbers are with the slab held still, so by the reduced mass the stretch of a bond to one of its atoms is too low, by up to about half where that atom is much the lighter. Reactants and products are each at their lowest found, and apart, from runs that aren't among those timed here. Atoms count as bonded within 1.22 times the sum of their covalent radii plus 0.1 Å, and hollows of different stacking aren't told apart.", "search": "The learned potential PET-MAD began 18 scans and 40 guesses with the bonds half made, and refined the lowest, which it also tried at 24 other places. Another learned potential climbed from 32 copies of the lowest tops. DFT tried 3 of the lowest paths, and a lower one may exist. Moves between sites and conformers are taken to be faster than the step. One calculator jumped between all these structures, which is the likely cause of any warning on its trajectory's energy.", "known_errors": ["Against 15 barriers of small molecules on Ru, Rh, Ir and NiAl, derived from measurements (three are those of functionals that match molecular beams, one of them RPBE), the mean absolute error was 0.41 eV (46% of the mean size) in rev-vdW-DF2, 0.50 (55%) in r²SCAN+rVV10, 0.35 (39%) in optB88-vdW and 0.16 (18%) in RPBE. On average rev-vdW-DF2 put the 7 from the gas 0.56 eV (77%) too low, the 5 splittings on the surface 0.29 eV (31%) too low and the 3 recombinations 0.28 eV (22%) too high. In rev-vdW-DF2, 29 differences between them of over 0.2 eV (0.87 on average) were 58% off, and 86% had the right sign. So rev-vdW-DF2 missed our pass mark (0.2 eV and 25%, with differences under 50% off and 85% right in sign). RPBE met it. Trends between faces are barely tested. No measured case had a halogen, a precursor or a large ligand, or was on Mo or a silicide.", "A random 162 steps were searched again on PET-MAD alone, about three times as hard and from another seed. In rev-vdW-DF2 its top was over 0.1 eV lower (about 14% of a typical barrier) in 24, and that much higher in 11. Only 10 of the lower ones were converged saddles that lead to the products, and those were at most 0.5 eV lower.", "As a test of the program alone, VASP made r²SCAN+rVV10 single points on the same structures for 1099 steps of smaller fragments without spin. Its barriers differed from our DFT code's by a mean 0.004 eV (0.6% of their mean size), and by at most 0.03."], "outcome": "The top is a saddle that was converged on DFT's forces, with a negative curvature along its mode. DFT relaxations from its two sides gave the structures before and after it. Those could stop at 0.05 eV/Å, so either may be a shelf and no true minimum.", "top_above_the_reactants_eV": {"rev-vdW-DF2": 1.3, "r²SCAN+rVV10": 1.37, "optB88-vdW": 1.37, "RPBE": 1.32, "range": "0.07 eV, 5% of their mean size (0.07 eV without RPBE)"}, "reaction_energy_eV": {"rev-vdW-DF2": 0.36, "r²SCAN+rVV10": 0.29, "optB88-vdW": 0.37, "RPBE": 0.29, "range": "0.08 eV, 24% of their mean size (0.08 eV without RPBE)", "signs": "agree"}, "rates": {"about": "By transition-state theory, at kT/h over the highest in free energy of the top and the two sides, with no tunnelling, diffusion or count of equivalent paths. Where two fragments meet, a constant is per site, and is to be multiplied by both coverages. The adsorbate's atoms vibrate harmonically on a rigid slab, with imaginary modes and those under 50 cm⁻¹ raised to that, which understates the entropy of what is loosely bound.", "°C": [200, 300, 400], "forward": {"rev-vdW-DF2_zero_point_change_to_the_top_eV": -0.2, "rev-vdW-DF2_prefactor_over_the_top_at_300_°C_per_s": "1.5e+13", "log10_rate_constant_per_s": {"rev-vdW-DF2": [1.4, 3.5, 5.0], "r²SCAN+rVV10": [0.7, 2.9, 4.5], "optB88-vdW": [0.7, 3.0, 4.6], "RPBE": [1.2, 3.4, 4.9], "range": [0.7, 0.6, 0.5], "range_without_RPBE": [0.7, 0.6, 0.5]}}, "backward": {"rev-vdW-DF2_zero_point_change_to_the_top_eV": -0.09, "rev-vdW-DF2_prefactor_over_the_top_at_300_°C_per_s": "4.9e+12", "log10_rate_constant_per_s": {"rev-vdW-DF2": [3.6, 5.2, 6.4], "r²SCAN+rVV10": [2.1, 4.0, 5.3], "optB88-vdW": [3.0, 4.8, 6.0], "RPBE": [2.6, 4.4, 5.7], "range": [1.5, 1.2, 1.1], "range_without_RPBE": [1.5, 1.2, 1.1]}}}, "in_rev-vdW-DF2": {"apart": {"CH3N(CH2)CHC(CH2)O*": "C to 1 Si (×2); O to 1 Si", "CH3N(CH)CHC(CH2)O*": "C to 1 Si (×2); C to 1 Ni; O to 1 Si", "H*": "H to 1 Si"}, "along_the_path": {"before": {"eV_against_the_top_on_the_structures_mesh": -0.72, "parting_C9–H11_Å": 1.1, "bonded": "C to 1 Si (×2); O to 1 Si; C to 1 Ni"}, "top": {"eV_against_the_top_on_the_structures_mesh": 0.0, "parting_C9–H11_Å": 1.61, "bonded": "C to 1 Si (×2); O to 1 Si; C to 1 Ni; H to 1 Si"}, "after": {"eV_against_the_top_on_the_structures_mesh": -0.4, "parting_C9–H11_Å": 2.8, "bonded": "C to 1 Si (×2); O to 1 Si; C to 1 Ni; H to 1 Si"}}, "at_the_top": {"bonds_to_the_slab_Å": {"C1–Si(s)": [1.93], "O5–Si(s)": [1.74], "C6–Ni(s)": [2.07], "C9–Si(s)": [1.92], "H11–Si(s)": [1.68]}, "own_bonds_Å": {"C1–C4": 1.49, "C4–O5": 1.37, "C4–C6": 1.41, "C6–N8": 1.45, "N8–C9": 1.37, "N8–C12": 1.47}, "bader_charge_e": -2.18, "bader_charges_e": {"C1": -0.58, "C4": 0.51, "O5": -1.34, "C6": 0.19, "N8": -1.05, "C9": -0.15, "C12": 0.33}, "work_function_eV": {"clean": 5.01, "with_it": 3.92}, "d_band_centre_of_the_bonded_atoms_when_clean_eV": -1.77, "largest_move_of_a_slab_atom_Å": 0.21, "wavenumbers_cm-1": "898i 67 118 141 164 181 229 273 286 361 381 429 482 499 584 614 659 718 726 775 825 920 1005 1008 1010 1050 1089 1117 1161 1228 1285 1296 1338 1377 1401 1425 1434 1450 2901 2916 2975 2996 3006 3044 3049", "structure_Å": "C1 0.00 0.00 1.84; H2 0.74 -0.60 2.39; H3 -1.02 -0.16 2.22; C4 0.33 1.45 1.77; O5 -0.74 2.28 1.59; C6 1.61 2.05 1.85; H7 1.57 3.15 1.95; N8 2.81 1.49 2.43; C9 4.00 1.66 1.78; H10 4.86 1.83 2.44; H11 4.74 0.32 1.28; C12 2.80 1.24 3.88; H13 3.64 0.58 4.14; H14 1.86 0.75 4.16; H15 2.89 2.19 4.44; Si(s) 0.31 -0.25 -0.05; Si(s) -1.67 2.41 0.13; Ni(s) 1.68 1.60 -0.16; Si(s) 3.84 2.39 0.00; Si(s) 5.81 -0.09 0.05"}}, "run_times": ["a search for a fragment's poses with the learned potential PET-MAD (95 atoms): 1,379 s on 16 vCPUs (Intel Xeon).", "a search for a step's saddles with the learned potential PET-MAD (95 atoms): 982 s on 16 vCPUs (AMD EPYC).", "rev-vdW-DF2 search for a saddle and its ends in our DFT code, with the learned potential PET-MAD choosing the steps, 2 runs (95 atoms): 500 to 592 s each on 16 vCPUs (AMD EPYC).", "rev-vdW-DF2 relaxation of a slab in our DFT code (80 atoms): 40 s on 16 vCPUs (Intel Xeon).", "rev-vdW-DF2 single point on a slab in our DFT code, with a search for lower electronic states, 3 runs (80 to 95 atoms): 38 to 545 s each on 16 vCPUs (AMD EPYC, Intel Xeon).", "r²SCAN+rVV10 single point on a slab in our DFT code, with a search for lower electronic states, 2 runs (80 to 95 atoms): 117 to 477 s each on 16 vCPUs (AMD EPYC, Intel Xeon).", "optB88-vdW single point on a slab in our DFT code, with a search for lower electronic states, 2 runs (80 to 95 atoms): 35 to 195 s each on 16 vCPUs (AMD EPYC, Intel Xeon).", "RPBE single point on a slab in our DFT code, with a search for lower electronic states, 2 runs (80 to 95 atoms): 28 to 88 s each on 16 vCPUs (AMD EPYC).", "searches for saddles and their ends with a learned potential, and not DFT (95 atoms): 24 s on one shared H100.", "rev-vdW-DF2 force constants of an adsorbate by finite differences in our DFT code, 3 runs (95 atoms): 438 to 661 s each on 16 vCPUs (AMD EPYC, Intel Xeon)."]}